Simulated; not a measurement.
{"formula": "Cs3Fe2F9", "space_group": "P6_3/mmc", "property": "altermagnetism and spin splitting", "method": {"name": "r²SCAN+U (U = 2.5 eV on Fe)", "program": "dft", "known_error": "Its classing of a given order agreed with a second analysis for all 137 antiferromagnets in our tests, so it is as sure as the calculated order and structure."}, "notes": ["These values belong to the calculated collinear order, which may well not be the real one, and another order would have others.", "The remaining notes are on the crystal's structure and ground state.", "The crystal's relaxation began in space group P-62c with 28 atoms in the primitive cell, and ended within 0.03 Å of the higher symmetry of space group P6_3/mmc.", "In our tests on five chlorides and bromides, the gap in r²SCAN with a U was up to 1.5 eV too narrow. We have tested no fluoride, whose gap may be several eV too narrow.", "r²SCAN+U can choose the wrong magnetic order, or give one to a crystal that really has none."], "caution": "The crystal's structure or ground state is in some doubt; see the notes after the results.", "values": {"is_altermagnet": false, "largest_spin_moment_within_a_sphere_μB": 3.99, "best_other_order_less_best_altermagnet_meV_per_magnetic_atom": -2.7}, "structure": {"cell": {"a": 6.34, "c": 14.755}, "sites": [["Cs", "2c", "1/3", "2/3", 0.25], ["Cs", "4f", "1/3", "2/3", 0.5687], ["Fe", "4e", 0, 0, 0.1513], ["F", "6h", 0.867, 0.734, 0.25], ["F", "12k", 0.151, 0.302, 0.093]], "relaxed_in": "r²SCAN+U (U = 2.5 eV on Fe)", "starting_structure": "a calculated one from the Materials Project"}, "ground_state": {"method": "r²SCAN+U", "program": "dft", "energy_above_hull_meV_per_atom": 0, "magnetic_order": "antiferromagnetic", "kind_of_order_is_decided_in_this_method": false}, "notes_on_the_results": {"notes": ["In the calculated order, spins are parallel out to 2.91 Å, and opposed in all of the Fe–Fe pairs at 4.46 Å and in none at 6.34 Å. The real crystal's pattern can be another.", "It isn't an altermagnet, since an inversion takes one spin's atoms to the other's, which makes the two spins' bands the same at every k-point. Of the orders that were searched, the best altermagnet lies 2.7 meV per Fe higher. That compares the best order of each sort on the structure and k-points of the search's rougher runs, and so leaves out what each gains by relaxing.", "The remaining notes are on the crystal's structure and ground state.", "The magnetic order is undecided, since the lowest states are too close to rank with confidence."]}}